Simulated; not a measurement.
{"formula": "Cs3Al2Bi3", "space_group": "P2_1/m", "property": "effective masses", "method": {"name": "r²SCAN+rVV10 without spin–orbit coupling or phonons, as the bare bands' conductivity masses, averaged over each edge's carriers at 300 K", "program": "The DFT code and BoltzTraP2 26.3.1"}, "notes": ["A carrier's mass is the harmonic mean over directions.", "The distance to the next band is the least at one k-point, among the states within 0.1 eV of the edge.", "Spin–orbit coupling on its heavy atoms can change the masses markedly.", "Coordinates of k are in the reciprocal axes of the conventional cell.", "The remaining notes are on the crystal's structure and ground state.", "The ground state's two gaps alone don't show whether spin–orbit coupling has inverted the bands.", "Without spin–orbit coupling, the gap in r²SCAN+rVV10 of a compound of Pb, Bi or Po can be far wider than the real one, as it is in PbTe and Bi₂Te₃.", "With spin–orbit coupling a gap in r²SCAN+rVV10 is usually too narrow, unless the bands are inverted, so it needn't be nearer the real one than the gap without."], "caution": "Some of these results are doubtful; see the notes after them.", "values": {"electron_mass_mₑ": 0.64, "electron_masses_by_direction_mₑ": {"along b": 0.43, "at 6° from c": 0.53, "at 6° from the normal to the bc plane": 2.3}, "electron_density_of_states_mass_mₑ": 0.75, "effective_density_of_conduction_states_at_300_K_per_cm3": 1.6e+19, "conduction_bottom_at": "zone-boundary point k = (0.5, 0, 0)", "distance_to_the_next_conduction_band_eV": 0.36, "hole_mass_mₑ": 1.3, "hole_masses_by_direction_mₑ": {"along c": 0.83, "along b": 0.94, "normal to the bc plane": 9.1}, "hole_density_of_states_mass_mₑ": 2.8, "effective_density_of_valence_states_at_300_K_per_cm3": 1.2e+20, "valence_top_at": "near k = (0.22, 0, −0.02)", "distance_to_the_next_valence_band_eV": 0.03}, "structure": {"cell": {"a": 8.665, "b": 6.495, "c": 11.852, "beta": 109.6}, "sites": [["Cs", "2e", 0.0384, 0.25, 0.146], ["Cs", "2e", 0.3496, 0.25, 0.9393], ["Cs", "2e", 0.9579, 0.25, 0.5964], ["Al", "4f", 0.4863, 0.0013, 0.3461], ["Bi", "2e", 0.3106, 0.25, 0.4631], ["Bi", "2e", 0.6845, 0.25, 0.2655], ["Bi", "2e", 0.7245, 0.25, 0.8275]], "relaxed_in": "r²SCAN+rVV10", "starting_structure": "a guess, made by putting other elements into another crystal's structure, and relaxing or resizing it with learned potentials"}, "ground_state": {"method": "r²SCAN+rVV10", "program": "dft", "energy_above_hull_meV_per_atom": 0, "magnetic_order": "none"}, "notes_on_the_results": {"notes": ["The valence band comes within 0.02 eV of its top at the zone-boundary point k = (0.5, 0, 0) too.", "Spin–orbit coupling may invert these bands, which would make these masses false.", "With spin–orbit coupling the valence top is at Γ, so the holes' masses may differ from these."], "on_the_method": {"known_error": "Spin–orbit coupling takes much of this crystal's gap, so these masses can be far off, which our tests don't cover."}}, "run_times": {"this_property": ["r²SCAN+rVV10 single point with band energies, 7 runs (16 atoms, 36 k-points): from 8 s (bands at 1 k-point) to 73 s (bands at 254 k-points) on 16 vCPUs, summing to 4.7 min.", "BoltzTraP2, band interpolation and Boltzmann transport (16 atoms, 6 bands, 646 irreducible k-points): 13 s on 4 vCPUs (Intel Xeon).", "Together these used 76 vCPU-minutes."]}}